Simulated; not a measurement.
{"material": "amorphous SiO₂/largely crystalline HfO₂ with an oxide layer of 50% Be and 50% C, at 3.6×10¹⁴ cations/cm²", "family": "thinner and thicker dipole layers between amorphous silica and largely crystalline hafnia", "design": {"dopant": "Be", "codopant": "C", "share": 50, "cations": 4}, "added_cations_1e14_per_cm2": {"Be": 1.81, "C": 1.81}, "method": "Learned potentials made this structure. NEP89 quenched the two films, and PET-MAD relaxed them, and then, with every mass set to 25 u, melted the middle of the stack at 5000 K, held it at 3200 K for 4.5 ps, cooled it to 1400 K in 9 ps and then to 100 K, and relaxed it. r²SCAN at 500 eV (PAW, Γ point, dipole correction) then relaxed it for up to 12 steps, towards 0.12 eV/Å. Atoms tagged 0 stayed where the potentials put them, and those tagged 2 moved as one body. The undoped stacks' and crystalline oxides' values were calculated beforehand in the DFT code, with the same PAW files. A threshold shift is the vacuum step of a blank, which is the same stack with a layer of HfO₂, less this stack's. In trials with C alone, at eight cations a cell, no chain of bonds joined the silica to the hafnia in 12 of 16 cells. The shift of such a cell is that of two separate faces with the oxide between them, and not of a bonded gate stack. About half of the carbon was free CO₂. The blank's layer has as many cations as this one. What HSE06 adds to the blank is taken from a blank with eight. No cell was tested for whether bonds still join the silica to the hafnia.", "check_against_measurements": "At this dose the method failed its check. With La, Al and Y, mean shifts from the blank were 0.165 V off, where predicting no shift gives 0.166, though the three came out in the measured order. From the stack with no layer, which wasn't the check's zero, they were 0.05 V off. The measured values were interpolated or scaled from other doses, and the other elements and quantities are unchecked at this one. No measured shift was compared for Be. No measured shift was compared for C.", "limits": "There is no silicon channel, gate metal or fixed charge, and the layer was put at the interface by hand. The potentials have no explicit long-range electrostatics. PET-MAD's energies favour large dipoles more than r²SCAN's do, so it probably exaggerates differences between layers. The slab's free faces can set its gap. The melt's height is fixed by an assumed volume for each oxide, which the added thickness mostly repeats.", "note": "This is one small glass. Its step scatters from glass to glass by 0.6 to 1.2 V, depending on the layer, so only the mean of many is a prediction. A state's shares are as the DFT code divides it among the atoms, and another division would give other shares.", "zero_of_the_shifts": "The blank only adds HfO₂ to HfO₂, which should shift nothing, yet its vacuum step lies 0.21 ± 0.05 V from that of the stack with no layer, for an unknown cause. So the zero of these shifts is unsure by about that much, and those from the blank were mostly more negative than the measured ones. This layer's mean shift is negative from the blank and positive from the stack with no layer, so the calculation doesn't show which way it moves a threshold.", "threshold_shift_of_all_cells_V": {"mean": -0.078, "standard_error": 0.097, "cells": 120, "mean_from_the_stack_with_no_layer": 0.145}, "r2SCAN": {"vacuum_step_hafnia_less_silica_eV": -0.195, "slab_gap_eV": 3.759, "highest_filled_state_shares": {"O": 0.94, "Si": 0.01, "Hf": 0.03, "Be": 0.01, "C": 0.0}, "lowest_empty_state_shares": {"O": 0.57, "Si": 0.43, "Hf": 0.0, "Be": 0.0, "C": 0.0}, "threshold_shift_V": -1.027, "largest_force_left_eV_per_angstrom": 0.118, "dopants": {"Be": {"effective_coordination_number": 3.29, "oxygen_bond_angstrom": 1.575, "share_of_its_oxygens_on_Si": 0.57, "share_of_its_oxygens_on_Hf": 0.71}, "C": {"effective_coordination_number": 3.0, "oxygen_bond_angstrom": 1.282, "share_of_its_oxygens_on_Si": 0.0, "share_of_its_oxygens_on_Hf": 1.0}}, "Si_O_Si_bridges": 42, "oxygens_on_one_Si": 11, "O_O_bonds": 0}, "structure_from_the_learned_potentials": {"cell_angstrom": [10.5, 10.5, 28.0], "elements": "O O Si O Si O Si O O O O Si O Si O O Si O O O O O O Si O O O O Si O O O Si Si Si O O Si O O Si O Si O O Si Si O O Si O Si Si O Si Si O O O O O O O O O O O Si O O Si Si Hf O O Hf O Hf Hf O O O O O O Hf O Hf O O O O O Hf Hf O Hf Hf O O Hf Hf O O Hf Hf Hf O O Hf O Hf O O O O O O Hf Hf O O O Hf O Hf O O O O O O O O O O O O Hf O O O Hf Hf O Be Be O O O C O C O", "tags": "1110001100010010101011111100111101111010010011000101000010111001101101012222221122122222112122221221112112112121112222121212112111211111211211211111111111", "positions_angstrom": [[6.784, 2.345, 10.303], [3.693, 8.06, 11.872], [0.56, 6.29, 11.058], [10.055, 2.446, 9.128], [4.059, 4.326, 6.178], [10.076, 6.903, 7.969], [4.678, 8.852, 10.894], [8.851, 3.007, 11.759], [9.13, 8.247, 6.091], [6.52, 6.773, 7.932], [8.006, 0.011, 6.023], [6.867, 10.046, 12.843], [5.602, 4.932, 6.112], [1.937, 6.441, 5.87], [1.217, 7.278, 9.908], [5.473, 0.71, 6.76], [6.525, 5.311, 12.16], [7.048, 4.171, 8.164], [8.627, 5.203, 15.874], [9.766, 10.467, 7.876], [8.803, 0.652, 10.412], [7.32, 1.08, 12.573], [3.924, 9.729, 9.706], [3.01, 0.514, 9.54], [4.784, 3.687, 9.677], [9.828, 7.09, 11.754], [3.003, 5.303, 5.332], [2.064, 6.485, 7.495], [7.964, 1.771, 11.282], [7.199, 4.374, 13.368], [1.897, 3.626, 9.433], [4.923, 5.304, 12.111], [3.913, 1.186, 6.604], [8.327, 7.71, 11.608], [6.46, 3.767, 9.651], [5.673, 9.778, 11.749], [1.769, 5.871, 12.026], [9.46, 9.825, 6.386], [6.976, 4.903, 10.644], [7.665, 1.368, 8.217], [1.809, 9.397, 6.127], [8.069, 7.864, 9.986], [6.841, 5.403, 7.109], [6.835, 9.361, 8.136], [8.134, 9.098, 12.413], [0.382, 3.38, 10.182], [6.793, 7.977, 8.991], [0.389, 10.054, 5.602], [3.007, 0.001, 5.894], [2.033, 0.505, 14.394], [3.948, 2.685, 5.885], [3.379, 3.712, 9.007], [1.074, 7.456, 8.33], [0.328, 6.162, 5.565], [9.141, 1.09, 8.892], [9.542, 6.713, 6.443], [3.586, 0.83, 14.625], [3.537, 4.511, 7.658], [1.46, 0.305, 10.06], [3.299, 1.594, 10.765], [10.44, 4.91, 10.394], [3.166, 1.264, 8.05], [1.465, 8.93, 7.69], [0.884, 2.556, 11.484], [5.509, 7.835, 9.958], [2.218, 7.992, 5.365], [9.21, 2.922, 14.429], [9.788, 1.696, 15.241], [8.254, 5.712, 6.329], [1.74, 0.435, 12.785], [6.946, 0.243, 7.266], [1.787, 1.233, 11.417], [9.842, 8.81, 22.231], [2.838, 2.312, 20.662], [8.087, 4.716, 22.658], [8.091, 0.902, 21.143], [9.836, 2.314, 20.659], [4.589, 0.902, 21.146], [4.428, 6.989, 16.03], [9.579, 1.875, 16.913], [2.839, 7.56, 20.646], [1.09, 9.954, 22.663], [6.399, 0.678, 16.947], [8.093, 9.958, 22.664], [9.84, 5.033, 20.843], [6.341, 8.811, 22.235], [6.339, 10.287, 20.854], [1.092, 6.148, 21.126], [1.625, 9.58, 15.117], [8.128, 1.194, 18.887], [4.587, 9.958, 22.668], [1.157, 1.032, 18.875], [9.845, 7.56, 20.643], [2.841, 3.566, 22.244], [6.34, 3.569, 22.239], [8.088, 2.272, 22.615], [6.439, 7.435, 18.456], [9.838, 3.567, 22.241], [9.842, 10.287, 20.847], [2.62, 6.768, 14.675], [3.462, 6.412, 12.911], [4.944, 10.236, 15.709], [4.592, 2.27, 22.619], [4.107, 8.608, 14.842], [6.679, 4.764, 15.468], [1.09, 0.901, 21.141], [9.447, 2.935, 18.623], [0.976, 6.17, 19.07], [1.09, 7.512, 22.602], [1.487, 9.854, 17.305], [1.09, 4.71, 22.659], [9.753, 7.798, 18.547], [0.922, 1.505, 15.078], [2.626, 8.1, 16.866], [6.34, 5.034, 20.838], [8.093, 7.518, 22.597], [6.335, 2.313, 20.659], [2.842, 5.031, 20.845], [2.588, 7.146, 18.632], [8.091, 6.151, 21.124], [10.038, 4.527, 17.454], [4.592, 4.715, 22.66], [8.175, 6.482, 19.035], [2.84, 8.809, 22.234], [3.184, 0.471, 17.154], [6.314, 2.307, 18.268], [1.086, 2.267, 22.616], [6.207, 6.152, 16.883], [6.147, 3.232, 16.463], [4.21, 3.752, 18.24], [6.342, 7.564, 20.645], [3.208, 5.498, 17.171], [7.734, 3.696, 18.669], [8.918, 0.337, 15.167], [1.241, 8.695, 18.897], [5.361, 8.582, 17.056], [4.594, 7.517, 22.597], [4.725, 1.264, 19.087], [8.338, 0.051, 17.087], [2.84, 10.285, 20.85], [7.911, 8.854, 18.226], [4.563, 6.697, 19.044], [4.591, 6.15, 21.124], [2.927, 1.898, 18.514], [6.358, 9.956, 14.352], [2.528, 8.288, 15.096], [8.522, 3.428, 13.197], [5.103, 5.773, 14.61], [2.184, 3.553, 17.465], [10.05, 9.435, 17.222], [9.522, 5.449, 16.745], [9.923, 6.665, 16.859], [3.226, 4.291, 17.607], [7.225, 6.762, 12.334]]}, "structure_after_r2SCAN": {"cell_angstrom": [10.5, 10.5, 28.0], "elements": "O O Si O Si O Si O O O O Si O Si O O Si O O O O O O Si O O O O Si O O O Si Si Si O O Si O O Si O Si O O Si Si O O Si O Si Si O Si Si O O O O O O O O O O O Si O O Si Si Hf O O Hf O Hf Hf O O O O O O Hf O Hf O O O O O Hf Hf O Hf Hf O O Hf Hf O O Hf Hf Hf O O Hf O Hf O O O O O O Hf Hf O O O Hf O Hf O O O O O O O O O O O O Hf O O O Hf Hf O Be Be O O O C O C O", "tags": "1110001100010010101011111100111101111010010011000101000010111001101101012222221122122222112122221221112112112121112222121212112111211111211211211111111111", "positions_angstrom": [[6.775, 2.375, 10.283], [3.633, 8.07, 11.815], [0.496, 6.309, 11.051], [10.055, 2.446, 9.128], [4.059, 4.326, 6.178], [10.076, 6.903, 7.969], [4.669, 8.865, 10.896], [8.791, 3.064, 11.764], [9.13, 8.247, 6.091], [6.52, 6.773, 7.932], [8.006, 0.011, 6.023], [6.846, 10.086, 12.871], [5.602, 4.932, 6.112], [1.937, 6.441, 5.87], [1.181, 7.298, 9.914], [5.473, 0.71, 6.76], [6.426, 5.404, 12.104], [7.048, 4.171, 8.164], [8.519, 5.443, 15.798], [9.766, 10.467, 7.876], [8.794, 0.688, 10.421], [7.262, 1.116, 12.549], [3.946, 9.79, 9.728], [3.012, 0.552, 9.542], [4.782, 3.73, 9.68], [9.767, 7.1, 11.761], [3.003, 5.303, 5.332], [2.064, 6.485, 7.495], [7.942, 1.81, 11.284], [7.09, 4.494, 13.32], [1.864, 3.701, 9.398], [4.83, 5.379, 12.029], [3.913, 1.186, 6.604], [8.287, 7.763, 11.618], [6.45, 3.802, 9.652], [5.654, 9.756, 11.791], [1.686, 5.86, 12.023], [9.46, 9.825, 6.386], [6.945, 4.966, 10.618], [7.665, 1.368, 8.217], [1.809, 9.397, 6.127], [8.064, 7.915, 9.99], [6.841, 5.403, 7.109], [6.835, 9.361, 8.136], [8.124, 9.141, 12.447], [0.358, 3.436, 10.146], [6.793, 7.977, 8.991], [0.389, 10.054, 5.602], [3.007, 0.001, 5.894], [2.0, 0.768, 14.356], [3.948, 2.685, 5.885], [3.367, 3.781, 9.041], [1.074, 7.456, 8.33], [0.328, 6.162, 5.565], [9.141, 1.09, 8.892], [9.542, 6.713, 6.443], [3.548, 1.123, 14.581], [3.537, 4.511, 7.658], [1.463, 0.341, 10.058], [3.276, 1.688, 10.721], [10.374, 4.952, 10.337], [3.166, 1.264, 8.05], [1.465, 8.93, 7.69], [0.859, 2.629, 11.454], [5.494, 7.857, 9.941], [2.218, 7.992, 5.365], [9.15, 3.196, 14.4], [9.759, 1.959, 15.163], [8.254, 5.712, 6.329], [1.755, 0.54, 12.753], [6.946, 0.243, 7.266], [1.771, 1.316, 11.382], [9.77, 9.081, 22.141], [2.766, 2.584, 20.572], [8.015, 4.988, 22.568], [8.019, 1.174, 21.053], [9.764, 2.586, 20.57], [4.517, 1.174, 21.056], [4.336, 7.279, 15.936], [9.562, 2.099, 16.83], [2.766, 7.832, 20.556], [1.018, 10.226, 22.573], [6.354, 0.963, 16.856], [8.021, 10.23, 22.574], [9.768, 5.304, 20.753], [6.269, 9.083, 22.145], [6.267, 10.558, 20.764], [1.02, 6.419, 21.036], [1.556, 9.872, 15.097], [8.08, 1.451, 18.786], [4.515, 10.229, 22.579], [1.095, 1.303, 18.787], [9.773, 7.832, 20.553], [2.768, 3.837, 22.154], [6.267, 3.84, 22.149], [8.016, 2.544, 22.525], [6.359, 7.702, 18.365], [9.766, 3.838, 22.152], [9.769, 10.558, 20.758], [2.53, 7.057, 14.596], [3.368, 6.465, 12.905], [4.879, 10.499, 15.683], [4.519, 2.542, 22.529], [4.01, 8.909, 14.79], [6.568, 5.02, 15.393], [1.018, 1.173, 21.052], [9.39, 3.184, 18.529], [0.911, 6.407, 18.978], [1.018, 7.783, 22.512], [1.411, 10.114, 17.277], [1.018, 4.982, 22.57], [9.676, 8.034, 18.45], [0.885, 1.816, 14.932], [2.548, 8.355, 16.799], [6.268, 5.305, 20.748], [8.021, 7.79, 22.507], [6.263, 2.585, 20.569], [2.77, 5.302, 20.756], [2.519, 7.385, 18.549], [8.019, 6.423, 21.034], [9.961, 4.768, 17.349], [4.519, 4.986, 22.57], [8.094, 6.743, 18.937], [2.768, 9.08, 22.144], [3.126, 0.723, 17.09], [6.255, 2.563, 18.197], [1.014, 2.539, 22.526], [6.128, 6.462, 16.744], [6.026, 3.517, 16.404], [4.11, 4.047, 18.195], [6.27, 7.835, 20.555], [3.134, 5.761, 17.059], [7.683, 3.946, 18.581], [8.907, 0.589, 15.07], [1.168, 8.934, 18.836], [5.248, 8.866, 17.021], [4.522, 7.789, 22.507], [4.655, 1.539, 18.998], [8.285, 0.298, 16.987], [2.768, 10.557, 20.76], [7.836, 9.111, 18.118], [4.498, 6.943, 18.952], [4.518, 6.421, 21.035], [2.865, 2.174, 18.417], [6.35, 10.047, 14.387], [2.439, 8.565, 15.038], [8.421, 3.582, 13.161], [4.96, 5.991, 14.51], [2.158, 3.775, 17.249], [9.988, 9.671, 17.148], [9.437, 5.691, 16.646], [9.838, 6.91, 16.753], [3.16, 4.548, 17.482], [7.119, 6.858, 12.29]]}, "run_times": ["melt and quench of 2 cells with the learned potential PET-MAD, 64 runs (154 atoms): 2,190 to 4,213 s each on 4 vCPUs (AMD EPYC, Intel Xeon).", "r²SCAN relaxation, 121 runs (154 atoms): 111 to 4,008 s each on 16 vCPUs (AMD EPYC, Intel Xeon).", "HSE06 single point, 4 runs (154 atoms): 328 to 388 s each on 16 vCPUs (AMD EPYC)."]}